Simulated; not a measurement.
{"formula": "BeSnP2", "space_group": "I-42d", "property": "point defect", "of": {"defect": "P vacancy"}, "method": {"name": "r²SCAN supercell at one k-point, searched from several starting structures in PBEsol, corrected for its size, and set against HSE06's band edges", "program": "VASP 6.6.1, with our DFT code for the band edges and the permittivity, and pydefect 0.10.1 for the correction", "known_error": "Seven anion vacancies' levels were 0.6 eV from measured ones on average; formation energies were 0.5 eV off for Schottky and Frenkel pairs, nearly all in halides, and a like calculation of neutral oxygen vacancies was 0.8 eV off."}, "notes": ["Charges from +3 to −1 were calculated, in a supercell of 48 atoms whose images lie 10.1 Å apart. There, at one mean-value k-point, away from Γ, VASP relaxed twelve defect structures with PBEsol, and then, with r²SCAN, the best at each charge that the defect held. A relaxation stops, often at its first step in the second functional, once it is predicted to gain under 4 meV more in the first or 8 meV in the second, and that gain is counted. One that runs out of steps may have up to 50 meV left. The size correction (after Kumagai and Oba) uses a static permittivity of 11.7 to 11.8 by axis.", "The remaining notes are on the crystal's structure and ground state.", "The gap in r²SCAN is typically 20 to 30% too narrow, by our tests."], "values": {"host_band_gap_eV": 1.64, "stable_charges": [1, 0, -1], "transition_levels": [{"charges": "+1/0", "above_valence_band_eV": 0.67, "below_conduction_band_eV": 0.97}, {"charges": "0/-1", "above_valence_band_eV": 1.17, "below_conduction_band_eV": 0.47}], "formation_energy_with_fermi_level_at_valence_band_top_eV": {"+1": 0.94, "0": 1.61, "-1": 2.78}, "formation_energy_with_fermi_level_in_mid_gap_eV": 1.61, "growth_for_these_energies": {"favours_the_defect": "most", "chemical_potentials_from_elements_at_0_K_eV": {"P": -0.49}, "in_equilibrium_with": ["solid BeP₂ from the Materials Project", "solid Be₃P₂ (structure by analogy)"]}, "opposite_growth": {"chemical_potentials_from_elements_at_0_K_eV": {"P": -0.11}, "in_equilibrium_with": ["elemental Sn", "solid SnP from our own calculations"], "adds_to_formation_energy_eV": 0.38}, "unpaired_electrons": {"+1": 0, "0": 1, "-1": 0}, "capture_of_a_carrier": {"charge_before": 1, "captures": "electron", "zero_phonon_line_eV": 0.97, "relaxation_energy_eV": 0.21, "mean_phonon_energy_meV": 30, "huang_rhys_factor": 6.9, "classical_barrier_to_nonradiative_capture_eV": 0.7, "emission_peak_if_radiative_eV": 0.76, "emission_width_at_300_K_eV": 0.26}}, "structure": {"cell": {"a": 5.408, "c": 10.874}, "sites": [["Be", "4a", 0, 0, 0], ["Sn", "4b", 0, 0, 0.5], ["P", "8d", 0.1986, 0.25, 0.125]], "relaxed_in": "r²SCAN", "starting_structure": "a calculated one from the Materials Project"}, "ground_state": {"method": "r²SCAN", "program": "our DFT code", "energy_above_hull_meV_per_atom": 5, "magnetic_order": "none"}, "notes_on_the_results": {"notes": ["Aligned by the mean electrostatic potential, HSE06's valence-band top lies 0.28 eV below r²SCAN's, and its conduction-band bottom 0.14 eV above r²SCAN's, whose gap is 1.21 eV with the supercell's settings. These values leave out spin–orbit coupling, which narrows the ground state's gap by 0.03 eV. Unless it is said below, a deep level stays put while those edges move, so its depth changes by that edge's shift.", "At a charge of +1, its 2 nearest Be (at first 2.20 Å away) move about 0.45 Å outwards, and its 2 nearest Sn (at first 2.52 Å away) move about 0.25 Å inwards. At a charge of 0, with one unpaired electron and 71% of the atoms' spin on two Sn and two P, its 2 nearest Be (at first 2.20 Å away) move about 0.4 Å outwards, and its 2 nearest Sn (at first 2.52 Å away) move about 0.3 Å inwards. At a charge of −1, its 2 nearest Be (at first 2.20 Å away) move about 0.35 Å outwards, and its 2 nearest Sn (at first 2.52 Å away) move about 0.35 Å inwards.", "These energies put the crystal 5 meV per atom above its competing phases of other formulas, which is within the functional's error, so it is taken as level with them, which narrows the chemical potentials' range or fixes them.", "At a charge of +1 the defect can capture an electron from the conduction-band bottom, which frees 0.97 eV. The atoms then move, by 2.7 amu^½ Å in mass-weighted distance, and give 0.21 eV to phonons, so the emission peaks at 0.76 eV. Of that relaxation, 0.03 eV is the correction for the cell's size, mostly for the ions' polarisation beyond it. The motion and its forces are only those within the cell. By the forces that set off that motion, the phonons' mean energy is 30 meV, and so the Huang–Rhys factor is 6.9. That makes the band 0.19 eV wide at half its height in the cold, and 0.26 eV at 300 K. The two states' parabolas cross 0.70 eV up, which is the classical barrier to capture without light. Any error in HSE06's gap passes into these energies. Stiff modes rule the phonons' mean energy, so the Huang–Rhys factor is a lower bound. In our tests in GaN, this method's emission peaks were 0.15 to 0.9 eV too low."]}, "run_times": {"this_property": ["Our DFT code, r²SCAN single point (8 atoms, 75 k-points): 6 s on 4 vCPUs (Intel Xeon Platinum 8488C).", "Our DFT code, HSE06 single point with band energies (8 atoms, 5×5×5 k-mesh, bands at 3 k-points): 62 s on 16 vCPUs (AMD EPYC).", "Our DFT code, r²SCAN single point with band energies (8 atoms, 147 k-points, bands at 4 k-points): 7 s on 4 vCPUs (AMD EPYC).", "Our DFT code, r²SCAN DFPT Γ-point phonons, permittivity and Born charges with their ground state (8 atoms, 147 k-points, 8×8×8 k-mesh for the density and further k-points of its own for the field's response): 29 s on 16 vCPUs (AMD EPYC).", "pydefect, finite-size charge corrections, 12 runs: 2 to 4 s each on 4 vCPUs, summing to 28 s.", "Its runs, timed or not, include those on the perfect crystal, and any on an element, but not those behind its hull of competing phases."]}}